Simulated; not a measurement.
{"formula": "ZnS", "space_group": "P6_3mc", "property": "the electronic and static permittivities, Born charges and optical vibrations at Γ", "method": {"name": "the dielectric response, starting from the crystal as relaxed in PBE", "program": "our DFT code", "run_in": "PBE", "as_run": ["Our DFT code calculated the response to a field and the vibrations at Γ by perturbation theory in PBE, for the relaxed crystal. The k-mesh may be coarse for the vibrations. It wasn't refined further, since a small error in their forces would change the static permittivity by under 4%."], "by_quantity": ["birefringence: PBE, of the electrons alone, at long wavelengths; in size", "refractive index: PBE, of the electrons alone, at long wavelengths"], "in_general": "Perturbation theory gives the electronic permittivity and, except in most magnets, the Born charges. Where it can't take the ground state's functional, another stands in. Harmonic vibrations give the ions' part. Against measurements, r²SCAN's electronic permittivity was typically 5% off (HSE06's 2%), at worst 31% high or 66% low, and the top frequency 3%. Across 120 crystals, r²SCAN's static permittivity was typically 4% off below 20, and 21% above. Our DFT code gives the electrons' response and force constants. A repeat uses VASP. Our own scripts take slopes where runs give only forces or Berry phases, impose symmetry and sum rules, find the modes, and apply Gonze and Lee's formulas."}, "notes": ["Our DFT code calculated the response to a field and the vibrations at Γ by perturbation theory in PBE, for the relaxed crystal. The k-mesh may be coarse for the vibrations. It wasn't refined further, since a small error in their forces would change the static permittivity by under 4%."], "values": {"electronic_permittivity": 5.87, "static_permittivity": 9.2, "refractive_index": 2.422, "birefringence": 0.023, "lowest_optical_vibration_at_Γ_in_cm⁻¹": 70, "highest_vibration_at_Γ_without_the_longitudinal_shift_in_cm⁻¹": 321, "highest_vibration_at_Γ_with_the_longitudinal_shift_in_cm⁻¹": 327}, "structure": {"cell": {"a": 3.845, "c": 6.304}, "sites": [["Zn", "2b", "1/3", "2/3", 0], ["S", "2b", "1/3", "2/3", 0.3746]], "relaxed_in": "PBE", "starting_structure": "a measured one from the Crystallography Open Database"}, "notes_on_the_results": {"notes": ["Electronic permittivity ε∞, with the ions held: 5.83 in the plane of a and b and 5.94 along c, with a mean of 5.87. Well below the gap and above the vibrations, the mean gives a refractive index of 2.422, and the birefringence is 0.023, with the higher index for a field along c.", "Born charges in e, as means over directions: Zn +2.00, S −2.00. For a shift and a field along c they are +2.07 and −2.07.", "Static permittivity, with the ions free and the cell held: 9.00 in the plane of a and b and 9.61 along c, with a mean of 9.20. Of the 3.34 that the ions add to the mean, 2.11 comes from the vibration at 263 cm⁻¹ (kinetic energy 67% S and 33% Zn) and 1.22 from that at 257 cm⁻¹ (67% S and 33% Zn). The polar vibrations' mean frequency, weighted by what each adds and taken over inverse squares, is 261 cm⁻¹.", "Optical vibrations at Γ, without the longitudinal shift, in cm⁻¹: 70 (×2), 188, 257*, 263* (×2), 268 (×2), 321. Those marked * are infrared-active. The lowest one's kinetic energy is 76% Zn and 24% S, and the highest one's 97% S. With the field that a long polar wave brings, the highest frequency in any direction is 327 cm⁻¹, and that vibration's kinetic energy is 67% S and 33% Zn."]}, "run_times": {"this_calculation": ["Our DFT code, PBE DFPT Γ-point phonons, permittivity and Born charges with their ground state (4 atoms, 245 k-points, 384-point k-mesh for the field's response in a reduced basis): 60 s on 4 vCPUs (Intel Xeon)."]}}